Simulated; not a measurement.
{"formula": "Sc4HfAl3", "space_group": "P4/mmm", "property": "Bader charges", "method": {"name": "r²SCAN, with Bader's analysis of the density", "program": "our DFT code", "known_error": "In our tests on over 100 crystals, our DFT code's and VASP's mean charges of an element differed by 0.01 e in the median, and by about 0.3 e at most, in perchlorates, where our DFT code's match a calculation with all the electrons."}, "notes": ["Sites are numbered by element in the order of the structure's list, and are given only where an element's atoms differ by 0.05 e or more.", "A Bader charge is not an oxidation state: in a salt it's usually smaller, and in an alloy it also counts how the atoms share the space.", "Our own script averages the atoms' charges, and gives any maximum of the density on a bond between two like atoms of a non-metal or metalloid to those atoms.", "Electrons between the atoms, as in an electride, count as an atom's unless the density has a maximum there.", "The values leave out spin–orbit coupling."], "values": {"mean_charges_e": {"Sc": 1.26, "Hf": -0.99, "Al": -1.35}, "charges_of_unlike_sites_e": {"Sc1": 1.23, "Sc2": 1.3, "Al1": -1.31, "Al2": -1.38}, "mean_basin_volumes_Å3": {"Sc": 12.9, "Hf": 30.7, "Al": 26.6}}, "structure": {"cell": {"a": 3.298, "c": 14.897}, "sites": [["Sc", "2g", 0, 0, 0.1411], ["Sc", "2g", 0, 0, 0.3804], ["Hf", "1c", 0.5, 0.5, 0], ["Al", "1d", 0.5, 0.5, 0.5], ["Al", "2h", 0.5, 0.5, 0.261]], "relaxed_in": "r²SCAN", "starting_structure": "a calculated one from the Alexandria database"}, "ground_state": {"method": "r²SCAN", "program": "our DFT code", "energy_above_hull_meV_per_atom": 58, "magnetic_order": "none"}, "run_times": {"this_property": ["Our DFT code, r²SCAN single point with Bader charges (8 atoms, 576 k-points): 19 s on 4 vCPUs (AMD EPYC)."]}}